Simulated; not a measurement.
{"formula": "Sc3CoNi2", "space_group": "P4/mmm", "property": "orbital make-up of the electronic states", "method": {"name": "r²SCAN, with Löwdin's projections of the states", "program": "our DFT code", "known_error": "In our tests on 61 crystals, our DFT code and VASP agreed within 0.05 eV on a centre and 1 point on a share nine times in ten, but another choice of orbitals often changes a share by 10 to 60% of itself, and typically moves a centre by 0.1 eV, or by 0.3 for an early metal's d and 0.7 for a metal's p."}, "notes": ["Our DFT code projects the states on free atoms' orbitals, made orthogonal by Löwdin's method, and our own script averages over energy, so counts and shares are approximate.", "A shell's centre is the mean energy of the middle 80% of its filled states, over all its element's atoms, and its marks are the means around their 10% and 90% points. Its count includes its share of the bonds, so a formally empty shell has one too.", "Energies are from the Fermi level, and states are counted down to −12 eV, or −17 for Sc 3d. A shell may have gaps between its marks, so its centre is a mean and needn't be a level. Weight in a distant band can pull a mark far out, and the centre too.", "Densities of states are of both spins, and are converged to about 5%, except beside narrow peaks and in dips. Those at the Fermi level are averaged over about 0.1 eV, so beside a steep edge they take in its tail.", "The rest of the states lies in shells that aren't named, such as most elements' outer s, or in no orbital, as between the atoms. Most metals' empty p shells aren't projected on, so their neighbours' counts and shares take in part of that weight.", "The d shell of Sc is wide enough to take in part of the neighbours' states, so its weight in the filled states and at the Fermi level can be too high.", "The remaining notes are on the crystal's structure and ground state.", "r²SCAN puts the magnetic metals Cr, Fe and Co too low in energy beside many of their compounds, so one that has been made can seem unstable, most of all where that element is among its competing phases.", "r²SCAN can give a metal moments that are too large, or that the real one lacks, and can choose the wrong order."], "structure": {"cell": {"a": 3.166, "c": 9.345}, "sites": [["Sc", "1a", 0, 0, 0], ["Sc", "2g", 0, 0, 0.3345], ["Co", "1d", 0.5, 0.5, 0.5], ["Ni", "2h", 0.5, 0.5, 0.1633]], "relaxed_in": "r²SCAN", "starting_structure": "a calculated one from the Alexandria database"}, "values": {"filled_shells": {"Sc 3d": {"electrons_per_atom": 2.0, "centre_eV": -2.1, "lower_mark_eV": -3.7, "upper_mark_eV": -0.5}, "Co 3d": {"electrons_per_atom": 7.9, "centre_eV": -1.99, "lower_mark_eV": -3.2, "upper_mark_eV": -1.1}, "Ni 3d": {"electrons_per_atom": 8.9, "centre_eV": -2.17, "lower_mark_eV": -3.0, "upper_mark_eV": -1.3}}, "states_at_the_fermi_level_per_eV_per_atom": 0.49, "mean_states_per_eV_per_atom_in_ranges_from_the_fermi_level": {"−1.5 to 0 eV": 0.84, "−0.3 to 0 eV": 0.49, "0 to 0.3 eV": 0.57, "0 to 1.5 eV": 0.89}, "shares_at_the_fermi_level_percent": {"Sc 3d": 43, "Ni 3d": 23, "Co 3d": 6, "the rest": 28}, "states_at_the_fermi_level_per_eV_per_atom_of_its_element": {"Sc 3d": 0.42, "Co 3d": 0.18, "Ni 3d": 0.34}}, "ground_state": {"method": "r²SCAN", "program": "our DFT code", "energy_above_hull_meV_per_atom": 4, "magnetic_order": "ferromagnetic"}, "notes_on_the_results": {"notes": ["Within 1.5 eV of the Fermi level the density of states, per eV and atom and averaged over about 0.1 eV, is highest (1.53) at +1.30 eV. Within 1.5 eV of the Fermi level it is lowest (0.46) at −0.35 eV."]}, "run_times": {"this_property": ["Our DFT code, r²SCAN single point with density of states (6 atoms, 484 k-points, 3,087-point k-mesh for the density of states, spin-polarised): 23 s on 16 vCPUs (AMD EPYC)."]}}